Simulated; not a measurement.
{"formula": "ZrPd6Cu", "space_group": "P4/mmm", "property": "plasma frequency and Fermi velocity", "method": {"name": "r²SCAN", "program": "The DFT code and BoltzTraP2 26.3.1", "known_error": "In our tests on 28 metals, its plasma frequencies missed the measured ones by 13% in the median and were mostly too high, most of all in the magnets Fe and FeSn, at 1.7 and 2.6 times the measured."}, "notes": ["BoltzTraP2 interpolated the bands from 2652 irreducible k-points. The sums over the Fermi surface are at 300 K, without spin–orbit coupling. The plasma frequency is Drude's, unscreened. All electrons are taken to have one mean free path λ, which isn't calculated. Correlations that make electrons heavier are left out."], "values": {"plasma_frequency_eV": 4.23, "rms_fermi_velocity_1e5_m_per_s": 4.0, "resistivity_times_mean_free_path_1e-16_ohm_m2": 12.9, "lowest_plasma_frequency_eV": 3.88, "highest_plasma_frequency_eV": 4.39, "resistivity_times_mean_free_path_along_best_axis_1e-16_ohm_m2": 12.1, "resistivity_times_mean_free_path_along_worst_axis_1e-16_ohm_m2": 14.9}, "structure": {"cell": {"a": 5.558, "c": 3.922}, "sites": [["Zr", "1a", 0, 0, 0], ["Pd", "2f", 0, 0.5, 0], ["Pd", "4k", 0.2544, 0.2544, 0.5], ["Cu", "1c", 0.5, 0.5, 0]], "relaxed_in": "r²SCAN", "starting_structure": "a calculated one from the Alexandria database"}, "ground_state": {"method": "r²SCAN", "program": "dft", "energy_above_hull_meV_per_atom": 21, "magnetic_order": "none"}, "notes_on_the_results": {"notes": ["The plasma frequency is 4.39 eV in the ab plane and 3.88 along c, with a root mean square of 4.23. On their own k-mesh, these sums have 0.65 states per eV and atom at the Fermi level.", "The resistivity times λ is 12.1 × 10⁻¹⁶ Ω m² in the ab plane and 14.9 along c, with a harmonic mean of 12.9."]}, "run_times": {"this_property": ["r²SCAN single point with band energies, 2 runs (8 atoms, 350 k-points): 16 s (bands at 70 k-points) and 19 s (bands at 180 k-points) on 4 vCPUs (AMD EPYC).", "r²SCAN single point with band energies, 10 runs (8 atoms, 350 k-points): from 10 s (bands at 420 k-points) to 18 s (bands at 884 k-points) on 16 vCPUs (AMD EPYC), summing to 2.2 min.", "BoltzTraP2, band interpolation and Boltzmann transport, 5 runs (8 atoms, 7 bands): from 8 s (70 irreducible k-points) to 61 s (2,652 irreducible k-points) on 4 vCPUs, summing to 1.7 min.", "Together these used 45 vCPU-minutes."]}}